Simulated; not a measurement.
{"material": "amorphous SiO₂/largely crystalline HfO₂ with an oxide layer of Te", "family": "dipole layers between amorphous silica and largely crystalline hafnia", "design": {"dopant": "Te", "codopant": null, "share": 50}, "added_cations_1e14_per_cm2": {"Te": 7.26}, "method": "Learned potentials made this structure. NEP89 quenched the two films, and PET-MAD relaxed them, and then, with every mass set to 25 u, melted the middle of the stack at 5000 K, held it at 3200 K for 4.5 ps, cooled it to 1400 K in 9 ps and then to 100 K, and relaxed it. r²SCAN at 500 eV (PAW, Γ point, dipole correction) then relaxed it for up to 12 steps, towards 0.12 eV/Å. Atoms tagged 0 stayed where the potentials put them, and those tagged 2 moved as one body. The undoped stacks' and crystalline oxides' values were calculated beforehand in the DFT code, with the same PAW files. A threshold shift is the vacuum step of a blank, which is the same stack with a layer of HfO₂, less this stack's.", "check_against_measurements": "This method missed its check: for six elements, differences between mean shifts were 0.32 V off, where 0.25 was allowed and predicting no change gives 0.44. That supports a large change's direction, and not its size. The other quantities are unchecked. No measured shift was compared for Te.", "limits": "There is no silicon channel, gate metal or fixed charge, and the layer was put at the interface by hand. The potentials have no explicit long-range electrostatics. PET-MAD's energies favour large dipoles more than r²SCAN's do, so it probably exaggerates differences between layers. The slab's free faces can set its gap. The melt's height is fixed by an assumed volume for each oxide, which the added thickness mostly repeats.", "note": "This is one small glass. Its step scatters from glass to glass by 0.6 to 1.2 V, depending on the layer, so only the mean of many is a prediction. A state's shares are as the DFT code divides it among the atoms, and another division would give other shares.", "zero_of_the_shifts": "The blank only adds HfO₂ to HfO₂, which should shift nothing, yet its vacuum step lies 0.26 ± 0.05 V from that of the stack with no layer, for an unknown cause. So the zero of these shifts is unsure by about that much, and those from the blank were mostly more negative than the measured ones.", "threshold_shift_of_all_cells_V": {"mean": -0.907, "standard_error": 0.072, "cells": 128, "mean_from_the_stack_with_no_layer": -0.642}, "r2SCAN": {"vacuum_step_hafnia_less_silica_eV": -0.099, "slab_gap_eV": 2.662, "highest_filled_state_shares": {"O": 0.76, "Si": 0.0, "Hf": 0.04, "Te": 0.2}, "lowest_empty_state_shares": {"O": 0.45, "Si": 0.02, "Hf": 0.01, "Te": 0.52}, "threshold_shift_V": -1.402, "largest_force_left_eV_per_angstrom": 0.119, "dopants": {"Te": {"effective_coordination_number": 3.49, "oxygen_bond_angstrom": 1.939, "share_of_its_oxygens_on_Si": 0.28, "share_of_its_oxygens_on_Hf": 0.52}}, "Si_O_Si_bridges": 44, "oxygens_on_one_Si": 8, "O_O_bonds": 0}, "structure_from_the_learned_potentials": {"cell_angstrom": [10.5, 10.5, 30.0], "elements": "O Si O O O O Si O O O Si O O O Si O O Si O Si O Si O O O Si O Si Si O Si Si O O O O Si O O O O O Si O O O O O Si Si Si Si O O O O O O O O Si O O Si Si Si O O Si O Si O O Hf O Hf Hf Hf Hf O Hf O Hf Hf O O Hf O Hf O Hf O Hf O O Hf O O O Hf O Hf O O O O O O O O O O Hf O O O O O O O O O O O Hf Hf Hf O Hf O O Hf O O O O Hf O Hf O Hf O O O O Te Te O Te Te Te O O O O O O Te Te O O O Te O O O O O", "tags": "010100001001101001000101011101000010001111011110110101011011111010010011112211221221121212112222111112212221122121222111122212211112121112222121111111111111111111111111", "positions_angstrom": [[2.121, 7.28, 5.278], [6.52, 8.254, 9.946], [10.264, 1.556, 8.014], [6.63, 9.02, 15.754], [2.691, 8.242, 7.768], [8.355, 8.876, 6.833], [4.831, 10.38, 6.162], [0.05, 10.174, 6.053], [6.85, 0.549, 12.855], [6.27, 8.581, 8.401], [0.687, 0.964, 6.79], [0.086, 7.908, 12.132], [1.467, 2.736, 9.986], [10.127, 7.461, 5.65], [1.567, 7.758, 11.481], [0.096, 8.623, 8.065], [5.405, 4.219, 6.428], [5.748, 6.078, 10.117], [1.073, 3.748, 7.618], [0.381, 2.865, 8.773], [3.674, 9.359, 5.584], [8.957, 2.864, 10.946], [3.021, 3.514, 5.755], [7.267, 6.768, 10.044], [0.8, 4.905, 5.295], [3.143, 4.906, 16.091], [7.779, 3.773, 11.565], [5.356, 1.203, 12.942], [0.868, 6.426, 5.862], [1.975, 1.308, 12.094], [1.425, 3.586, 6.043], [3.498, 0.993, 8.385], [4.831, 1.484, 5.688], [4.603, 10.494, 7.755], [7.184, 9.449, 10.798], [6.742, 6.724, 6.671], [9.913, 8.779, 6.603], [4.023, 2.496, 7.987], [2.299, 9.21, 11.518], [2.084, 3.958, 12.366], [9.221, 10.084, 12.41], [6.211, 6.592, 14.256], [6.857, 8.356, 6.915], [3.212, 5.282, 14.474], [2.355, 6.605, 12.317], [9.535, 3.441, 9.54], [5.525, 5.017, 11.303], [1.055, 6.288, 7.481], [2.102, 5.318, 13.281], [6.279, 3.87, 12.165], [1.317, 7.613, 8.371], [9.892, 8.865, 13.237], [0.813, 2.128, 5.64], [0.521, 9.178, 14.351], [2.126, 0.716, 7.532], [3.34, 0.634, 9.94], [0.633, 5.461, 13.979], [6.137, 9.443, 5.919], [8.304, 1.376, 10.745], [1.436, 7.292, 9.94], [2.956, 0.178, 11.44], [10.233, 2.772, 11.959], [10.398, 3.608, 16.083], [5.452, 5.758, 7.042], [7.902, 0.126, 11.67], [3.242, 7.932, 6.25], [4.287, 6.706, 6.435], [5.096, 7.575, 10.493], [4.372, 2.923, 6.444], [5.309, 5.519, 8.648], [1.324, 2.729, 11.621], [8.647, 8.101, 14.02], [4.202, 1.982, 20.823], [7.863, 0.557, 19.371], [2.534, 3.39, 22.7], [4.284, 4.805, 23.186], [4.384, 5.537, 19.275], [0.853, 5.765, 19.366], [4.284, 10.052, 23.2], [6.038, 5.917, 22.906], [5.987, 8.348, 20.47], [9.532, 3.387, 22.704], [0.784, 4.802, 23.186], [2.6, 8.439, 20.618], [0.673, 2.081, 20.792], [2.533, 0.665, 22.904], [0.755, 0.644, 19.364], [4.282, 8.678, 24.671], [9.271, 1.986, 16.671], [7.78, 3.429, 24.659], [4.047, 0.579, 19.267], [7.833, 2.013, 20.803], [9.534, 2.136, 24.288], [2.533, 8.638, 22.716], [4.28, 3.433, 24.657], [0.785, 10.05, 23.2], [0.913, 7.282, 20.745], [5.981, 1.292, 19.168], [2.524, 4.596, 19.165], [9.626, 8.446, 20.611], [7.788, 4.511, 21.006], [7.786, 4.802, 23.19], [0.783, 6.236, 24.717], [7.71, 9.764, 21.038], [4.284, 0.994, 24.716], [6.031, 3.392, 22.702], [6.031, 8.64, 22.716], [0.767, 4.613, 21.064], [9.627, 9.836, 19.162], [0.784, 0.992, 24.718], [0.786, 3.431, 24.657], [1.882, 9.081, 16.575], [2.534, 7.383, 24.295], [4.299, 4.5, 21.066], [7.789, 6.236, 24.72], [9.534, 0.659, 22.908], [6.036, 0.665, 22.906], [2.323, 9.855, 19.214], [7.754, 6.887, 17.149], [1.701, 5.458, 16.613], [0.745, 9.82, 21.114], [9.535, 5.915, 22.902], [9.532, 8.636, 22.715], [4.284, 6.238, 24.715], [6.005, 2.999, 20.6], [7.782, 10.05, 23.202], [6.034, 2.14, 24.287], [5.736, 4.085, 18.959], [2.5, 3.156, 20.611], [7.945, 0.476, 17.198], [4.245, 5.554, 17.061], [2.535, 2.141, 24.286], [7.106, 9.112, 18.673], [2.532, 5.917, 22.901], [7.838, 7.26, 20.65], [6.006, 6.77, 19.111], [9.466, 3.293, 20.54], [7.784, 0.991, 24.721], [9.535, 7.383, 24.295], [0.784, 8.678, 24.671], [6.036, 7.386, 24.297], [2.466, 1.842, 19.031], [7.779, 8.677, 24.673], [0.562, 0.795, 17.232], [4.897, 1.433, 14.486], [7.019, 4.806, 15.381], [7.882, 6.037, 19.048], [7.673, 3.084, 16.036], [8.123, 8.881, 17.081], [4.905, 2.197, 16.271], [3.438, 8.15, 17.217], [4.558, 9.067, 18.444], [4.315, 0.129, 12.329], [9.67, 7.077, 18.972], [6.288, 4.007, 13.78], [9.41, 1.932, 18.818], [4.23, 7.203, 20.711], [6.716, 8.311, 13.975], [1.162, 0.2, 15.488], [9.924, 0.945, 15.057], [4.074, 0.773, 17.059], [5.387, 2.515, 11.992], [10.359, 5.429, 15.735], [2.563, 7.209, 18.682], [9.868, 4.512, 18.939], [3.298, 3.244, 16.068], [8.65, 5.216, 14.575], [4.377, 9.778, 20.968]]}, "structure_after_r2SCAN": {"cell_angstrom": [10.5, 10.5, 30.0], "elements": "O Si O O O O Si O O O Si O O O Si O O Si O Si O Si O O O Si O Si Si O Si Si O O O O Si O O O O O Si O O O O O Si Si Si Si O O O O O O O O Si O O Si Si Si O O Si O Si O O Hf O Hf Hf Hf Hf O Hf O Hf Hf O O Hf O Hf O Hf O Hf O O Hf O O O Hf O Hf O O O O O O O O O O Hf O O O O O O O O O O O Hf Hf Hf O Hf O O Hf O O O O Hf O Hf O Hf O O O O Te Te O Te Te Te O O O O O O Te Te O O O Te O O O O O", "tags": "010100001001101001000101011101000010001111011110110101011011111010010011112211221221121212112222111112212221122121222111122212211112121112222121111111111111111111111111", "positions_angstrom": [[2.121, 7.28, 5.278], [6.549, 8.211, 9.927], [10.264, 1.556, 8.014], [6.521, 8.895, 15.436], [2.691, 8.242, 7.768], [8.355, 8.876, 6.833], [4.831, 10.38, 6.162], [0.05, 10.174, 6.053], [6.918, 0.473, 12.763], [6.27, 8.581, 8.401], [0.687, 0.964, 6.79], [0.04, 7.786, 11.965], [1.477, 2.652, 9.946], [10.127, 7.461, 5.65], [1.565, 7.72, 11.437], [0.096, 8.623, 8.065], [5.405, 4.219, 6.428], [5.767, 6.042, 10.117], [1.073, 3.748, 7.618], [0.381, 2.865, 8.773], [3.674, 9.359, 5.584], [8.977, 2.844, 10.914], [3.021, 3.514, 5.755], [7.287, 6.725, 10.01], [0.8, 4.905, 5.295], [3.104, 4.738, 15.913], [7.791, 3.739, 11.518], [5.41, 1.11, 12.815], [0.868, 6.426, 5.862], [2.027, 1.279, 12.083], [1.425, 3.586, 6.043], [3.498, 0.993, 8.385], [4.831, 1.484, 5.688], [4.603, 10.494, 7.755], [7.24, 9.409, 10.726], [6.742, 6.724, 6.671], [9.913, 8.779, 6.603], [4.023, 2.496, 7.987], [2.248, 9.192, 11.509], [2.094, 3.942, 12.217], [9.325, 10.044, 12.221], [6.16, 6.429, 13.96], [6.857, 8.356, 6.915], [3.179, 5.173, 14.328], [2.392, 6.602, 12.261], [9.561, 3.475, 9.531], [5.527, 4.946, 11.255], [1.055, 6.288, 7.481], [2.084, 5.278, 13.151], [6.277, 3.776, 12.089], [1.317, 7.613, 8.371], [9.807, 8.735, 13.047], [0.813, 2.128, 5.64], [0.371, 8.929, 14.245], [2.126, 0.716, 7.532], [3.326, 0.594, 9.916], [0.601, 5.447, 13.791], [6.137, 9.443, 5.919], [8.33, 1.364, 10.648], [1.494, 7.245, 9.903], [2.968, 0.127, 11.414], [10.251, 2.702, 11.92], [10.467, 3.352, 15.555], [5.452, 5.758, 7.042], [7.973, 0.099, 11.568], [3.242, 7.932, 6.25], [4.287, 6.706, 6.435], [5.137, 7.543, 10.51], [4.372, 2.923, 6.444], [5.309, 5.519, 8.648], [1.34, 2.667, 11.578], [8.46, 8.018, 13.651], [4.178, 1.819, 20.476], [7.845, 0.405, 19.014], [2.507, 3.237, 22.318], [4.257, 4.651, 22.804], [4.365, 5.396, 18.961], [0.857, 5.588, 18.933], [4.256, 9.898, 22.817], [6.011, 5.763, 22.523], [5.958, 8.207, 20.094], [9.506, 3.233, 22.322], [0.756, 4.648, 22.804], [2.585, 8.269, 20.255], [0.642, 1.92, 20.445], [2.506, 0.511, 22.521], [0.736, 0.47, 19.03], [4.256, 8.524, 24.289], [9.279, 1.846, 16.355], [7.753, 3.276, 24.276], [4.019, 0.417, 18.948], [7.826, 1.87, 20.419], [9.508, 1.982, 23.906], [2.506, 8.485, 22.334], [4.253, 3.279, 24.274], [0.758, 9.897, 22.817], [0.909, 7.119, 20.331], [5.958, 1.13, 18.814], [2.539, 4.431, 18.823], [9.621, 8.261, 20.231], [7.785, 4.38, 20.589], [7.759, 4.649, 22.807], [0.756, 6.083, 24.334], [7.667, 9.617, 20.652], [4.257, 0.84, 24.334], [6.004, 3.239, 22.32], [6.004, 8.486, 22.334], [0.731, 4.466, 20.664], [9.596, 9.648, 18.772], [0.757, 0.839, 24.335], [0.76, 3.277, 24.274], [1.939, 8.928, 16.257], [2.507, 7.23, 23.913], [4.292, 4.33, 20.708], [7.762, 6.083, 24.337], [9.506, 0.506, 22.526], [6.009, 0.511, 22.523], [2.308, 9.69, 18.858], [7.744, 6.797, 16.789], [1.633, 5.218, 16.445], [0.709, 9.654, 20.729], [9.508, 5.761, 22.519], [9.505, 8.482, 22.332], [4.257, 6.084, 24.333], [5.977, 2.833, 20.23], [7.755, 9.896, 22.819], [6.007, 1.987, 23.904], [5.662, 3.895, 18.581], [2.474, 2.992, 20.251], [7.892, 0.366, 16.813], [4.22, 5.467, 16.792], [2.508, 1.987, 23.903], [7.09, 8.979, 18.277], [2.506, 5.763, 22.518], [7.818, 7.115, 20.246], [6.001, 6.611, 18.743], [9.465, 3.153, 20.149], [7.757, 0.838, 24.339], [9.508, 7.229, 23.913], [0.757, 8.524, 24.289], [6.009, 7.232, 23.915], [2.431, 1.677, 18.691], [7.752, 8.523, 24.29], [0.563, 0.61, 16.898], [4.923, 1.342, 14.33], [6.994, 4.757, 15.238], [7.853, 5.893, 18.668], [7.744, 3.112, 15.939], [8.078, 8.785, 16.693], [4.948, 2.062, 16.119], [3.493, 8.027, 16.886], [4.568, 8.903, 18.177], [4.37, 0.019, 12.218], [9.644, 6.876, 18.613], [6.256, 3.835, 13.699], [9.415, 1.746, 18.463], [4.218, 7.043, 20.373], [6.544, 8.172, 13.681], [1.13, 0.001, 15.181], [9.897, 0.756, 14.762], [4.054, 0.619, 16.775], [5.436, 2.4, 11.83], [10.304, 5.19, 15.503], [2.602, 7.07, 18.303], [9.924, 4.292, 18.49], [3.352, 3.098, 15.871], [8.593, 5.12, 14.345], [4.348, 9.62, 20.621]]}, "run_times": ["melt and quench of 2 cells with the learned potential PET-MAD, 64 runs (168 atoms): 2,813 to 6,024 s each on 4 vCPUs (AMD EPYC, Intel Xeon).", "r²SCAN relaxation, 128 runs (168 atoms): 122 to 810 s each on 16 vCPUs (AMD EPYC, Intel Xeon).", "HSE06 single point, 4 runs (168 atoms): 427 to 714 s each on 16 vCPUs (AMD EPYC, Intel Xeon)."]}